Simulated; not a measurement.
{"formula": "ZrS2", "space_group": "P-3m1", "property": "the phonon spectrum, its stability, and the vibrational entropy and zero-point energy", "method": {"name": "harmonic phonons, starting from the crystal as relaxed in r²SCAN+rVV10", "program": "dft", "settings": {"functional": "r2SCAN"}, "run_in": "r²SCAN+rVV10", "as_run": ["Harmonic phonons with r²SCAN+rVV10, by frozen waves at 14 distinct wavevectors, interpolated by phonopy from a superlattice that is at least 17 Å across. The LO–TO splitting is from Born charges and ε∞ found by perturbation theory with r²SCAN."], "by_quantity": ["standard entropy: r²SCAN+rVV10, harmonic, at 298 K", "heat capacity: r²SCAN+rVV10, harmonic, at constant volume, at 298 K", "highest phonon at Γ without LO–TO splitting: r²SCAN+rVV10, harmonic"], "in_general": "Force constants come from frozen waves, after relaxing the crystal again if the functional is another, and the LO–TO splitting from Born charges. Anharmonicity is left out, so a structure that heat keeps stable can have imaginary modes. Soft modes depend strongly on the cell, and therefore on the functional. Nine in ten simple crystals' entropies lie within 6% of measured ones (76 tests; CRC Handbook; Robie and Hemingway, 1995). The DFT code gives the forces and Born charges. Our own scripts find the force constants and frequencies at the calculated wavevectors. phonopy interpolates between them, and the scripts sum over its modes."}, "notes": ["Harmonic phonons with r²SCAN+rVV10, by frozen waves at 14 distinct wavevectors, interpolated by phonopy from a superlattice that is at least 17 Å across. The LO–TO splitting is from Born charges and ε∞ found by perturbation theory with r²SCAN.", "Dispersion: every mode's frequency in cm⁻¹ along three lines from Γ, in the reciprocal axes of the conventional cell, up to the wave that doubles the primitive cell. A point with * is interpolated. At ζ = 0 the modes have the field of a long wave along that line."], "values": {"has_no_imaginary_phonon_by_r²SCAN+rVV10": true, "lowest_optical_phonon_at_Γ_(negative_if_imaginary)_by_r²SCAN+rVV10_in_cm⁻¹": 163, "highest_phonon_at_Γ_without_the_LO_shift_by_r²SCAN+rVV10_in_cm⁻¹": 328, "lowest_phonon_among_the_waves_that_double_the_cell_(negative_if_imaginary)_by_r²SCAN+rVV10_in_cm⁻¹": 29, "most_imaginary_phonon_(negative_or_0_if_there_is_none)_by_r²SCAN+rVV10_in_cm⁻¹": 0, "top_of_the_phonon_spectrum_by_r²SCAN+rVV10_in_cm⁻¹": 353, "mean_phonon_frequency_by_r²SCAN+rVV10_in_cm⁻¹": 219, "ratio_of_the_lowest_phonon_gap's_upper_edge_to_its_lower_(1_if_there_is_no_gap)_by_r²SCAN+rVV10": 1, "zero-point_energy_by_r²SCAN+rVV10_in_meV_per_atom": 40.8, "vibrational_entropy_at_298_K_by_r²SCAN+rVV10_in_J/(K·mol_of_atoms)": 28.1, "harmonic_heat_capacity_at_298_K_by_r²SCAN+rVV10_in_J/(K·mol_of_atoms)": 22.5}, "structure": {"cell": {"a": 3.674, "c": 5.86}, "sites": [["Zr", "1a", 0, 0, 0], ["S", "2d", "1/3", "2/3", 0.2462]], "relaxed_in": "r²SCAN+rVV10", "starting_structure": "a calculated one from the Materials Project"}, "notes_on_the_results": {"notes": ["Stability: no mode is imaginary at the wavevectors that were calculated, and the interpolation finds none between them, though it can miss a weak instability to a uniform strain.", "At Γ the optical modes are at 163 (×2), 255 (×2), 323 and 328 cm⁻¹. That is without the field of a longitudinal wave, with which the highest is 350 cm⁻¹. The whole spectrum's top is 353 cm⁻¹.", "On the zone's boundary, where a wave doubles the cell, the lowest mode at each point is 29 cm⁻¹ at A, 67 cm⁻¹ at L and 69 cm⁻¹ at M. The softest has 62% of its kinetic energy on Zr and 38% on S, and moves the atoms mostly perpendicular to c.", "The spectrum has no gap wider than 6 cm⁻¹.", "The mean frequency is 219 cm⁻¹. By element it is 155 for Zr and 251 for S. At 298 K the root-mean-square displacement along one axis, averaged over all directions, is 0.104 Å for Zr and 0.098 Å for S.", "The zero-point energy is 40.8 meV per atom, and the vibrational free energy, with it, is −2 meV per atom at 298 K, −118 at 600 K and −331 at 1000 K. At 298 K the entropy is 28.1 and the heat capacity at constant volume 22.5 J/(K·mol of atoms), which is 90% of 3R. These leave out anharmonicity and thermal expansion.", "Along (ζ, 0, 0), ζ = 0: 0 (×3), 163, 255 (×2), 323, 328, 342; ζ = 1/8*: 23, 41, 79, 174, 252, 262, 319, 321, 341; ζ = 1/4*: 50, 78, 144, 192, 245, 259, 298, 315, 344; ζ = 3/8*: 66, 103, 181, 198, 243, 254, 281, 317, 340; ζ = 1/2: 69, 109, 190, 203, 241, 262, 275, 326, 329.", "Along (ζ, ζ, 0), ζ = 0: as above; ζ = 1/6: 56, 96, 157, 210, 245, 254, 299, 313, 339; ζ = 1/4*: 66, 142, 188, 236, 243, 246, 295, 312, 326; ζ = 1/3: 65, 180 (×2), 241, 246 (×2), 302 (×2), 319; ζ = 1/2: 69, 109, 190, 203, 241, 262, 275, 326, 329.", "Along (0, 0, ζ), ζ = 0: 0 (×3), 163 (×2), 255 (×2), 323, 350; ζ = 1/8*: 20 (×2), 21, 167 (×2), 253 (×2), 321, 351; ζ = 1/4*: 30 (×2), 40, 173 (×2), 248 (×2), 319, 352; ζ = 3/8*: 31 (×2), 53, 172 (×2), 250 (×2), 316, 353; ζ = 1/2: 29 (×2), 58, 168 (×2), 253 (×2), 315, 353."]}, "run_times": {"this_calculation": ["r²SCAN+rVV10 single point, 5 runs (3 atoms, 576 k-points): 8 to 41 s each on 4 vCPUs (Intel Xeon), summing to 2.8 min.", "r²SCAN+rVV10 single point, 44 runs: from 20 s (6 atoms, 288 k-points) to 2.2 min (18 atoms, 96 k-points) on 16 vCPUs, summing to 45 min.", "r²SCAN DFPT permittivity and Born charges with their ground state (3 atoms, 288 k-points, 288-point k-mesh for the field's response in a reduced basis, 2,592-point k-mesh for the sum of the electric susceptibility): 66 s on 4 vCPUs (AMD EPYC).", "phonopy, phonon spectrum and thermal properties from given force constants (3 atoms): 1 s on 4 vCPUs (AMD EPYC).", "phonopy, phonon dispersion from given force constants (3 atoms): 1 s on 4 vCPUs (AMD EPYC).", "Together these used 12 vCPU-hours."]}}